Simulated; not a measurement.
{"formula": "BiIn3S6", "space_group": "P2_1/m", "property": "infrared spectrum", "method": {"name": "r²SCAN+rVV10, from the harmonic vibrations at Γ and the Born charges, with the response to a field in r²SCAN", "program": "dft", "known_error": "In our tests of r²SCAN on 200 measured infrared and Raman lines of 41 crystals, half of the frequencies were within 1.6% and nine in ten within 7%, soft ones worst, but no intensity was compared with a measurement."}, "notes": ["By symmetry, the optical modes are 20Ag + 10Bg, seen in Raman spectra alone; and 9Au + 18Bu, seen in infrared spectra alone.", "Only a few kinds of bond are examined in naming a mode's motion, so it may also stretch others.", "The lines are at their harmonic, transverse frequencies. Stability away from Γ wasn't calculated. Intensities are areas, averaged over directions and for a mole of the formula as it's written. A relative one has the largest as 100, and is null where symmetry forbids the line. Brackets give the direction of the field that is absorbed. Only the main shares of the kinetic energy are given.", "The values leave out spin–orbit coupling.", "The remaining notes are on the crystal's structure and ground state.", "Without spin–orbit coupling, the gap in r²SCAN+rVV10 of a compound of Pb, Bi or Po can be far wider than the real one, as it is in PbTe and Bi₂Te₃.", "With spin–orbit coupling a gap in r²SCAN+rVV10 is usually too narrow, so it needn't be nearer the real one than the gap without."], "values": {"infrared_active_lines": 27, "strongest_line_cm-1": 99, "its_intensity_km_per_mol": 1555, "total_intensity_km_per_mol": 5571, "highest_polar_longitudinal_frequency_cm-1": 353, "lines": [{"frequency_cm-1": 27, "symmetry": "Bu (⊥ b)", "relative_intensity": 1, "raman_active": false, "kinetic_energy": "In 69%, S 24%"}, {"frequency_cm-1": 36, "symmetry": "Bg", "relative_intensity": null, "raman_active": true, "kinetic_energy": "Bi 77%, In 20%"}, {"frequency_cm-1": 39, "symmetry": "Au (∥ b)", "relative_intensity": 15, "raman_active": false, "kinetic_energy": "In 69%, S 30%"}, {"frequency_cm-1": 46, "symmetry": "Au (∥ b)", "relative_intensity": 2, "raman_active": false, "kinetic_energy": "Bi 61%, In 28%"}, {"frequency_cm-1": 47, "symmetry": "Ag", "relative_intensity": null, "raman_active": true, "kinetic_energy": "In 68%, Bi 20%"}, {"frequency_cm-1": 47, "symmetry": "Bg", "relative_intensity": null, "raman_active": true, "kinetic_energy": "In 67%, Bi 17%, S 16%"}, {"frequency_cm-1": 49, "symmetry": "Ag", "relative_intensity": null, "raman_active": true, "kinetic_energy": "Bi 48%, In 40%"}, {"frequency_cm-1": 52, "symmetry": "Bu (⊥ b)", "relative_intensity": 1, "raman_active": false, "kinetic_energy": "In 53%, Bi 26%, S 21%"}, {"frequency_cm-1": 56, "symmetry": "Au (∥ b)", "relative_intensity": 0, "raman_active": false, "kinetic_energy": "In 82%"}, {"frequency_cm-1": 58, "symmetry": "Ag", "relative_intensity": null, "raman_active": true, "kinetic_energy": "In 85%"}, {"frequency_cm-1": 60, "symmetry": "Bu (⊥ b)", "relative_intensity": 3, "raman_active": false, "kinetic_energy": "In 52%, Bi 33%, S 15%"}, {"frequency_cm-1": 71, "symmetry": "Bg", "relative_intensity": null, "raman_active": true, "kinetic_energy": "In 79%, S 17%"}, {"frequency_cm-1": 73, "symmetry": "Bg", "relative_intensity": null, "raman_active": true, "kinetic_energy": "In 85%"}, {"frequency_cm-1": 77, "symmetry": "Ag", "relative_intensity": null, "raman_active": true, "kinetic_energy": "In 66%, Bi 21%"}, {"frequency_cm-1": 85, "symmetry": "Bu (⊥ b)", "relative_intensity": 3, "raman_active": false, "kinetic_energy": "In 70%, S 23%"}, {"frequency_cm-1": 90, "symmetry": "Bu (⊥ b)", "relative_intensity": 9, "raman_active": false, "kinetic_energy": "In 41%, Bi 29%, S 29%"}, {"frequency_cm-1": 99, "symmetry": "Au (∥ b)", "relative_intensity": 100, "raman_active": false, "kinetic_energy": "S 80%, In 15%", "motion": "stretches Bi–S and In–S"}, {"frequency_cm-1": 100, "symmetry": "Ag", "relative_intensity": null, "raman_active": true, "kinetic_energy": "In 42%, Bi 33%, S 26%"}, {"frequency_cm-1": 103, "symmetry": "Ag", "relative_intensity": null, "raman_active": true, "kinetic_energy": "In 46%, Bi 39%"}, {"frequency_cm-1": 112, "symmetry": "Ag", "relative_intensity": null, "raman_active": true, "kinetic_energy": "S 44%, In 33%, Bi 22%"}, {"frequency_cm-1": 114, "symmetry": "Bu (⊥ b)", "relative_intensity": 0, "raman_active": false, "kinetic_energy": "In 55%, S 39%"}, {"frequency_cm-1": 130, "symmetry": "Ag", "relative_intensity": null, "raman_active": true, "kinetic_energy": "In 68%, S 27%"}, {"frequency_cm-1": 135, "symmetry": "Au (∥ b)", "relative_intensity": 0, "raman_active": false, "kinetic_energy": "S 91%", "motion": "stretches In–S"}, {"frequency_cm-1": 152, "symmetry": "Bu (⊥ b)", "relative_intensity": 32, "raman_active": false, "kinetic_energy": "S 75%, Bi 19%"}, {"frequency_cm-1": 158, "symmetry": "Bg", "relative_intensity": null, "raman_active": true, "kinetic_energy": "S 99%", "motion": "stretches In–S and Bi–S"}, {"frequency_cm-1": 178, "symmetry": "Ag", "relative_intensity": null, "raman_active": true, "kinetic_energy": "S 73%, In 27%"}, {"frequency_cm-1": 182, "symmetry": "Bu (⊥ b)", "relative_intensity": 23, "raman_active": false, "kinetic_energy": "S 68%, In 27%"}, {"frequency_cm-1": 191, "symmetry": "Bg", "relative_intensity": null, "raman_active": true, "kinetic_energy": "S 98%", "motion": "stretches Bi–S and In–S"}, {"frequency_cm-1": 207, "symmetry": "Ag", "relative_intensity": null, "raman_active": true, "kinetic_energy": "S 71%, In 29%"}, {"frequency_cm-1": 207, "symmetry": "Bu (⊥ b)", "relative_intensity": 58, "raman_active": false, "kinetic_energy": "S 76%, In 22%", "motion": "stretches In–S and Bi–S"}, {"frequency_cm-1": 211, "symmetry": "Ag", "relative_intensity": null, "raman_active": true, "kinetic_energy": "S 82%, In 16%"}, {"frequency_cm-1": 211, "symmetry": "Bg", "relative_intensity": null, "raman_active": true, "kinetic_energy": "S 96%", "motion": "stretches Bi–S and In–S"}, {"frequency_cm-1": 219, "symmetry": "Au (∥ b)", "relative_intensity": 9, "raman_active": false, "kinetic_energy": "S 96%", "motion": "stretches In–S and Bi–S"}, {"frequency_cm-1": 225, "symmetry": "Ag", "relative_intensity": null, "raman_active": true, "kinetic_energy": "S 89%", "motion": "stretches In–S"}, {"frequency_cm-1": 226, "symmetry": "Bu (⊥ b)", "relative_intensity": 2, "raman_active": false, "kinetic_energy": "S 84%", "motion": "stretches In–S"}, {"frequency_cm-1": 236, "symmetry": "Bu (⊥ b)", "relative_intensity": 13, "raman_active": false, "kinetic_energy": "S 87%", "motion": "stretches In–S"}, {"frequency_cm-1": 251, "symmetry": "Bu (⊥ b)", "relative_intensity": 28, "raman_active": false, "kinetic_energy": "S 81%, In 18%", "motion": "stretches In–S"}, {"frequency_cm-1": 253, "symmetry": "Au (∥ b)", "relative_intensity": 35, "raman_active": false, "kinetic_energy": "S 80%, In 20%", "motion": "stretches In–S"}, {"frequency_cm-1": 254, "symmetry": "Ag", "relative_intensity": null, "raman_active": true, "kinetic_energy": "S 91%", "motion": "stretches In–S"}, {"frequency_cm-1": 255, "symmetry": "Bg", "relative_intensity": null, "raman_active": true, "kinetic_energy": "S 81%, In 19%", "motion": "stretches In–S"}, {"frequency_cm-1": 258, "symmetry": "Au (∥ b)", "relative_intensity": 2, "raman_active": false, "kinetic_energy": "S 85%, In 15%", "motion": "stretches In–S"}, {"frequency_cm-1": 261, "symmetry": "Bu (⊥ b)", "relative_intensity": 6, "raman_active": false, "kinetic_energy": "S 77%, In 23%", "motion": "stretches In–S"}, {"frequency_cm-1": 263, "symmetry": "Ag", "relative_intensity": null, "raman_active": true, "kinetic_energy": "S 92%"}, {"frequency_cm-1": 266, "symmetry": "Bg", "relative_intensity": null, "raman_active": true, "kinetic_energy": "S 86%", "motion": "stretches In–S"}, {"frequency_cm-1": 266, "symmetry": "Au (∥ b)", "relative_intensity": 0, "raman_active": false, "kinetic_energy": "S 88%", "motion": "stretches In–S"}, {"frequency_cm-1": 271, "symmetry": "Ag", "relative_intensity": null, "raman_active": true, "kinetic_energy": "S 91%"}, {"frequency_cm-1": 279, "symmetry": "Bg", "relative_intensity": null, "raman_active": true, "kinetic_energy": "S 90%", "motion": "stretches In–S"}, {"frequency_cm-1": 285, "symmetry": "Bu (⊥ b)", "relative_intensity": 4, "raman_active": false, "kinetic_energy": "S 93%", "motion": "stretches In–S"}, {"frequency_cm-1": 288, "symmetry": "Ag", "relative_intensity": null, "raman_active": true, "kinetic_energy": "S 90%", "motion": "stretches In–S"}, {"frequency_cm-1": 290, "symmetry": "Ag", "relative_intensity": null, "raman_active": true, "kinetic_energy": "S 92%", "motion": "stretches In–S"}, {"frequency_cm-1": 293, "symmetry": "Bu (⊥ b)", "relative_intensity": 1, "raman_active": false, "kinetic_energy": "S 91%", "motion": "stretches In–S"}, {"frequency_cm-1": 298, "symmetry": "Bu (⊥ b)", "relative_intensity": 2, "raman_active": false, "kinetic_energy": "S 82%, In 16%", "motion": "stretches In–S"}, {"frequency_cm-1": 299, "symmetry": "Ag", "relative_intensity": null, "raman_active": true, "kinetic_energy": "S 86%", "motion": "stretches In–S"}, {"frequency_cm-1": 304, "symmetry": "Bu (⊥ b)", "relative_intensity": 0, "raman_active": false, "kinetic_energy": "S 90%", "motion": "stretches Bi–S and In–S"}, {"frequency_cm-1": 308, "symmetry": "Ag", "relative_intensity": null, "raman_active": true, "kinetic_energy": "S 91%", "motion": "stretches In–S"}, {"frequency_cm-1": 345, "symmetry": "Bu (⊥ b)", "relative_intensity": 6, "raman_active": false, "kinetic_energy": "S 93%", "motion": "stretches In–S"}, {"frequency_cm-1": 351, "symmetry": "Ag", "relative_intensity": null, "raman_active": true, "kinetic_energy": "S 91%", "motion": "stretches In–S"}]}, "structure": {"cell": {"a": 10.711, "b": 3.869, "c": 12.47, "beta": 116.81}, "sites": [["Bi", "2e", 0.1004, 0.25, 0.4104], ["In", "2e", 0.2775, 0.25, 0.7884], ["In", "2e", 0.4703, 0.25, 0.3624], ["In", "2e", 0.8807, 0.25, 0.0341], ["S", "2e", 0.0267, 0.25, 0.763], ["S", "2e", 0.1518, 0.25, 0.1072], ["S", "2e", 0.4869, 0.25, 0.7484], ["S", "2e", 0.6606, 0.25, 0.5795], ["S", "2e", 0.664, 0.25, 0.0651], ["S", "2e", 0.8494, 0.25, 0.4053]], "relaxed_in": "r²SCAN+rVV10", "starting_structure": "a calculated one from the Alexandria database"}, "ground_state": {"method": "r²SCAN+rVV10", "program": "dft", "energy_above_hull_meV_per_atom": 25, "magnetic_order": "none"}, "notes_on_the_results": {"notes": ["The Born charges, as means over directions and each element's atoms, are 4.94 for Bi, 3.59 for In and −2.62 for S. A line's dipole needn't follow from the mean Born charges, since their principal values run from 3.37 to 6.80 for Bi, from 2.45 to 4.60 for In and from −4.44 to −1.22 for S."]}, "run_times": {"this_property": ["r²SCAN+rVV10 finite-difference Γ-point phonons with their ground state (20 atoms, 40 k-points): 3.7 min on 16 vCPUs (AMD EPYC).", "r²SCAN DFPT permittivity and Born charges with their ground state (20 atoms, 40 k-points, further k-points of its own for the field's response): 84 s on 16 vCPUs (AMD EPYC).", "Together these used 82 vCPU-minutes."]}}